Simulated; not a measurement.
{"formula": "CuTi4N3", "space_group": "P6_3/mmc", "property": "orbital make-up of the electronic states", "method": {"name": "r²SCAN, with Löwdin's projections of the states", "program": "our DFT code", "known_error": "In our tests on 61 crystals, our DFT code and VASP agreed within 0.05 eV on a centre and 1 point on a share nine times in ten, but another choice of orbitals often changes a share by 10 to 60% of itself, and typically moves a centre by 0.1 eV, or by 0.3 for an early metal's d and 0.7 for a metal's p."}, "notes": ["Our DFT code projects the states on free atoms' orbitals, made orthogonal by Löwdin's method, and our own script averages over energy, so counts and shares are approximate.", "A shell's centre is the mean energy of the middle 80% of its filled states, over all its element's atoms, and its marks are the means around their 10% and 90% points. Its count includes its share of the bonds, so a formally empty shell has one too.", "What a shell has below the lowest energy that is counted, as in the 2s bands of N, O and F, is left out, so its count can be short.", "Energies are from the Fermi level, and states are counted down to −12 eV. A shell may have gaps between its marks, so its centre is a mean and needn't be a level. Weight in a distant band can pull a mark far out, and the centre too.", "Densities of states are of both spins, and are converged to about 5%, except beside narrow peaks and in dips. Those at the Fermi level are averaged over about 0.1 eV, so beside a steep edge they take in its tail.", "The rest of the states lies in shells that aren't named, such as most elements' outer s, or in no orbital, as between the atoms. Most metals' empty p shells aren't projected on, so their neighbours' counts and shares take in part of that weight."], "structure": {"cell": {"a": 2.976, "c": 22.832}, "sites": [["Cu", "2c", "1/3", "2/3", 0.25], ["Ti", "4e", 0, 0, 0.1582], ["Ti", "4f", "1/3", "2/3", 0.0549], ["N", "2a", 0, 0, 0], ["N", "4f", "1/3", "2/3", 0.6081]], "relaxed_in": "r²SCAN", "starting_structure": "a calculated one from the Open Quantum Materials Database"}, "values": {"filled_shells": {"Cu 3d": {"electrons_per_atom": 9.7, "centre_eV": -3.09, "lower_mark_eV": -3.6, "upper_mark_eV": -2.3}, "Ti 3d": {"electrons_per_atom": 2.6, "centre_eV": -3.2, "lower_mark_eV": -6.4, "upper_mark_eV": -0.4}, "N 2p": {"electrons_per_atom": 4.2, "centre_eV": -5.58, "lower_mark_eV": -7.1, "upper_mark_eV": -3.9}}, "states_at_the_fermi_level_per_eV_per_atom": 0.4, "mean_states_per_eV_per_atom_in_ranges_from_the_fermi_level": {"−1.5 to 0 eV": 0.47, "−0.3 to 0 eV": 0.5, "0 to 0.3 eV": 0.49, "0 to 1.5 eV": 0.59}, "shares_at_the_fermi_level_percent": {"Ti 3d": 76, "N 2p": 6, "Cu 3d": 6, "the rest": 12}, "states_at_the_fermi_level_per_eV_per_atom_of_its_element": {"Cu 3d": 0.18, "Ti 3d": 0.6, "N 2p": 0.067}}, "ground_state": {"method": "r²SCAN", "program": "our DFT code", "energy_above_hull_meV_per_atom": 78, "magnetic_order": "none"}, "notes_on_the_results": {"notes": ["Within 1.5 eV of the Fermi level the density of states, per eV and atom and averaged over about 0.1 eV, is highest (1.01) at +1.05 eV. Within 1.5 eV of the Fermi level it is lowest (0.27) at the lower end of that range."]}, "run_times": {"this_property": ["Our DFT code, r²SCAN single point with density of states (16 atoms, 588 k-points, 1,875-point k-mesh for the density of states): 26 s on 16 vCPUs (Intel Xeon)."]}}